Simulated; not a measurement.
{"property": "adsorption energy beyond DFT", "adsorbate": "CO", "adsorbate_name": "carbon monoxide", "adsorbate_formula": "CO", "surface": "bare cubic TaN(100), distorted", "series": ["Adsorption of light diatomic gases on bare cubic TaN(100), distorted, changing the molecule", "Adsorption of CO on the bare (100) faces of cubic nitrides and carbides, changing the compound"], "definition": "The energy of the slab with one adsorbate, less those of the relaxed clean slab and the free adsorbate, so that a negative one means binding. It has no zero-point, thermal or spin–orbit term.", "slab": "The slab was cut from the bulk crystal, with 3 atomic layers. The lowest is held at the bulk's places. The best arrangements from annealing with the learned potential PET-MAD-S were at most 0.01 eV lower in DFT. Its cell has 48 Ta and 48 N, and one adsorbate on one side, which is 0.65 per nm².", "structures": "A value beyond DFT is from single points on r²SCAN+rVV10's lattice and structures, and not at its own minimum. The structure with the adsorbate is the lowest found in which it stays whole, from poses that learned potentials proposed. Its C is bonded to 1 N of the surface; its O is bonded to 1 Ta of the surface. Within the slab 1 Ta–N bond opened and 2 Ta–N bonds formed.", "methods": {"RPA": "Exact exchange and the RPA's correlation on PBEsol's orbitals, with PAW, cutoffs of 570 eV for the orbitals and 200 eV for the response, and the DFT code's own corrections for that cutoff and for the mesh. It takes the whole slab, without spin, in a cell 20 Å high, with a shifted 2×2 mesh, and the free adsorbate in a box. The slab has Fermi–Dirac smearing of 0.1 eV.", "the functionals": "Plane-wave PAW DFT, with a dipole correction and Gaussian smearing of 0.2 eV, extrapolated to none. r²SCAN+rVV10 relaxed the slabs at a cutoff of 570 eV with a Γ-centred 3×3 mesh. rev-vdW-DF2, vdW-DF2 and RPBE each relaxed the lowest structure and its references again, with no search of its own (so a looser form may be lower in it) and with the slab scaled to its own lattice, at 510 eV (570 for vdW-DF2). The free adsorbate is in a box, at Γ with 0.01 eV of smearing. The DFT code's cutoffs are the middle of a smooth edge, and its single points have its search for lower electronic states. The slab's runs have no spin."}, "known_errors": {"beyond DFT": "This sort of face and adsorbate is unchecked against measurements. In tests of convergence alone, a finer mesh or a higher response cutoff moved the RPA by 0.01 eV (1%) on average.", "the functionals": "Against 5 measured energies of small molecules on RuO₂, IrO₂ and TiN, r²SCAN+rVV10 failed our check. It missed them by 0.47 eV on average (41% of their mean), mostly binding too strongly. The other methods' errors in the energies were 31% in rev-vdW-DF2, 17% in vdW-DF2 and 36% in RPBE. Against the RPA on its own structures, on Cu, Ru, Mo and TiN, r²SCAN+rVV10 bound molecules more strongly by 0.42 eV on average (44%, in 38 cases), and atoms and radicals by 0.45 eV (12%, in 17). rev-vdW-DF2 did so by 21% and 13%. In 70 random cases, two searches that were at least as thorough as this one differed by over 0.05 eV in five (by up to 1.2 eV, or about 50%), and in a sixth only one of them found a minimum with the molecule whole. So a lower structure is missed in a few per cent or more. In 25 cases, 1.3 to 2 times the area moved the energy by 0.02 eV on average (1%), and 0.19 at most. On ten metallic faces two more held layers moved CO's and O's energies by 0.06 eV on average (2%), and by 0.13 at most. "}, "notes": ["Real cubic TaN has vacancies. This perfect, thin slab distorts, which lifts one top N in four and lowers the energy by about 0.17 eV for each top Ta. That pattern is this cell's, not a measured one, and an adsorbate can change it.", "Relaxed again without the adsorbate, the slab ended 0.15 eV below its first form in r²SCAN+rVV10, and the energies count from that lower one. The search was then made again on the lowered slab, and its counts are of that second one.", "The energies here count from a higher, metastable form.", "In r²SCAN+rVV10 the search also met a lower product of a reaction, so the whole adsorbate is at best metastable."], "adsorption_energy_eV": {"RPA": -2.24, "r²SCAN+rVV10": -2.62, "rev-vdW-DF2": -2.6, "vdW-DF2": -1.61, "RPBE": -1.84}, "agreement": "All the methods agree on the sign.", "structure": {"about": "In Å, from the slab's nearest atom, with z along the outward normal.", "cell_ang": [[12.409, 0.0, 0.0], [0.0, 12.409, 0.0], [0.0, 0.0, 22.0]], "adsorbate": ["C 1.19 0.01 0.03", "O 2.40 0.02 -0.03"], "nearest_atoms_of_the_slab": ["N 0.00 0.00 0.00", "Ta 2.81 0.06 -2.29", "N 1.22 1.63 -2.19", "N 1.15 -1.56 -2.24", "Ta -0.46 0.06 -2.19", "N 4.28 -1.52 -2.02", "N 4.34 1.57 -2.01", "Ta 2.78 -3.10 -2.30", "N -1.94 1.60 -1.67", "Ta 2.88 3.23 -2.31"]}, "run_times": ["the RPA on PBEsol's orbitals, in the DFT code, 2 runs (96 to 98 atoms): 342 to 349 s each on one H200.", "the RPA on PBEsol's orbitals, for the free adsorbate, in the DFT code (2 atoms): 14 s on one H200."]}